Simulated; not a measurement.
{"formula": "Mg3MnTa2N6", "space_group": "C2/m", "property": "relaxed structure and formation energy", "method": {"name": "r²SCAN", "program": "dft", "known_error": "On magnetic metals in our tests, it missed measured formation enthalpies by 0.08 eV per atom and volumes by 2% on average. Its competing phases and elements may have used any of our builds. Put on one zero, their energies agreed within 0.13 meV per atom in nine of ten, but about one magnetic run in fifty ended in another state."}, "notes": ["A learned potential took the relaxation's first steps, and DFT finished it. No distortion of lower symmetry was looked for, except any that an order of spins or orbitals brings, so the crystal may be unstable against one.", "The values with spin–orbit coupling rest on a further run, with no atom moved and the spins started along c. All the others leave it out.", "The hull is built from a list of measured and predicted phases of these elements, in the same method. Most of those were relaxed by a learned potential and then loosely by DFT, which in a few left the potential's cell as it was.", "In our tests the cohesive energies of 22 transition metals missed by 0.4 eV per atom on average, and a compound carries its elements' errors in proportion.", "A label such as Mg1 counts that element's sites, in the structure's order.", "Our list of phases has no other structure of this formula, so none was compared.", "r²SCAN can give a metal moments that are too large, or that the real one lacks, and can choose the wrong order."], "caution": "Some of these results are doubtful; see the notes after them.", "structure": {"cell": {"a": 13.575, "b": 3.082, "c": 6.204, "beta": 103.25}, "sites": [["Mg", "2a", 0, 0, 0], ["Mg", "4i", 0.3367, 0, 0.6673], ["Mn", "2c", 0, 0, 0.5], ["Ta", "4i", 0.3432, 0, 0.1752], ["N", "4i", 0.1709, 0, 0.6029], ["N", "4i", 0.1695, 0, 0.0685], ["N", "4i", 0.5078, 0, 0.7578]], "relaxed_in": "r²SCAN", "before_relaxation": {"source": "a calculated one from the Alexandria database", "space_group": "C2/m", "cell": {"a": 13.569, "b": 3.057, "c": 6.123, "beta": 106.47}, "sites": [["Mg", "2a", 0, 0, 0], ["Mg", "4i", 0.3351, 0, 0.6749], ["Mn", "2c", 0, 0, 0.5], ["Ta", "4i", 0.3469, 0, 0.1918], ["N", "4i", 0.165, 0, 0.5838], ["N", "4i", 0.1685, 0, 0.0641], ["N", "4i", 0.4985, 0, 0.7368]]}}, "values": {"formation_energy_eV_per_atom": -1.169, "energy_above_hull_meV_per_atom": 45, "cohesive_energy_eV_per_atom": 5.59, "band_gap_eV": 0.0, "states_at_fermi_level_per_eV_per_atom": 0.1, "unenhanced_sommerfeld_coefficient_mJ_per_K2_per_mol_of_atoms": 0.23, "density_g_per_cm3": 7.54, "volume_Å3_per_atom": 10.53, "magnetic_order": "antiferromagnetic", "kind_of_order_is_decided_in_this_method": true, "net_moment_μB_per_formula_unit": 0.0, "formation_energy_with_spin_orbit_eV_per_atom": -1.167, "band_gap_with_spin_orbit_eV": 0.0, "states_at_fermi_level_with_spin_orbit_per_eV_per_atom": 0.1, "dimensions_of_bonding": 3, "is_polar": false, "nearest_neighbours_Å": {"Ta–N": 1.97, "Mg–N": 2.17, "Mn–N": 2.21}, "neighbours": {"Mg1": "6 N (4 at 2.17 and 2 at 2.24 Å) [MgN₆ octahedron, angles 85 to 95°]", "Mg2": "6 N (1 at 2.19, 3 at 2.26 and 2 at 2.27 Å) [MgN₆ octahedron, angles 86 to 94°]", "Mn": "6 N (4 at 2.21 and 2 at 2.26 Å) and 4 Ta at 3.00 Å [MnN₆ octahedron, angles 85 to 95°]", "Ta": "6 N at 1.97 to 2.30 Å, 2 Mn at 3.00 Å, 6 Mg at 3.02 to 3.22 Å and 4 Ta (2 at 3.08 and 2 at 3.31 Å) [TaN₆ octahedron, uneven bonds, angles 83 to 96°]", "N1": "2 Ta at 2.10 Å, 3 Mg (1 at 2.19 and 2 at 2.26 Å) and 1 Mn at 2.26 Å", "N2": "3 Ta (2 at 2.14 and 1 at 2.30 Å) and 3 Mg (1 at 2.24 and 2 at 2.27 Å)", "N3": "1 Ta at 1.97 Å, 3 Mg (2 at 2.17 and 1 at 2.26 Å) and 2 Mn at 2.21 Å"}, "shortest_distances_of_other_pairs_Å": {"Mg–Mn": 3.07, "Mg–Mg": 3.07, "Mn–Mn": 3.08}, "lowest_mixture_of_other_formulas": [{"formula": "Mg2TaN3", "space_group": "C2/m", "share_of_atoms": 0.75, "formation_energy_eV_per_atom": -1.323, "structure_is_by_analogy": true}, {"formula": "Mn3N2", "space_group": "I4/mmm", "share_of_atoms": 0.139, "formation_energy_eV_per_atom": -0.585, "structure_is_from": "the Materials Project"}, {"formula": "Ta3N5", "space_group": "Cmcm", "share_of_atoms": 0.111, "formation_energy_eV_per_atom": -1.274, "structure_is_from": "the Materials Project"}], "energy_above_that_mixture_meV_per_atom": 45}, "notes_on_the_results": {"notes": ["The states at the Fermi level are averaged over about 0.1 eV. Its bands overlap so little that this average may be what gives it most of them, so they and the Sommerfeld coefficient are only rough.", "Through its 6 N, Mg1 shares edges with 6 Mg, 2 Mn and 4 Ta, and corners with 4 Mn and 2 Ta. Through its 6 N, Mg2 shares edges with 6 Mg, 2 Mn and 4 Ta, and corners with 1 Mn and 5 Ta. Through its 6 N, Mn shares edges with 6 Mg, 2 Mn and 4 Ta, and corners with 6 Mg. Through its 6 N, Ta shares edges with 6 Mg, 2 Mn and 4 Ta, and corners with 6 Mg.", "The formation energy is relative to hcp Mg, antiferromagnetic δ-Mn (lower in r²SCAN than its usual form), bcc Ta and N₂ molecules.", "In its magnetic order, a distortion shifts atoms by up to 0.03 Å, which is averaged out in the structure that is given.", "It has no gap, as the valence and conduction bands overlap, by at least 0.18 eV.", "With spin–orbit coupling it has no gap, as the valence and conduction bands overlap by at least 0.16 eV. Without it there is none, as they overlap by at least 0.18 eV. The two overlaps come from different k-points, so a change in them needn't all be the coupling's.", "Its bands, in r²SCAN, touch or overlap only slightly, and that functional can close a real gap."]}, "run_times": {"relaxation_and_ground_state": ["The learned potential PET-OMat, first guess at the structure, which DFT may not use (12 atoms): 8 s on 4 vCPUs (Intel Xeon).", "r²SCAN single point, 2 runs (12 atoms): 13 s (80 k-points, spin-polarised) and 14 s (405 k-points, light settings) on 4 vCPUs (AMD EPYC).", "r²SCAN single point, 33 runs (spin-polarised): from 9 s (12 atoms, 405 k-points, light settings) to 2.0 min (48 atoms, 180 k-points) on 16 vCPUs (AMD EPYC), summing to 15 min.", "r²SCAN relaxation, 5 runs (spin-polarised): from 22 s (12 atoms, 405 k-points, 7 steps) to 2.3 min (48 atoms, 90 k-points, 12 steps) on 16 vCPUs (AMD EPYC), summing to 6.7 min.", "r²SCAN single point with band energies, 2 runs (24 atoms, 378 k-points, spin-polarised): 42 s (bands at 14 k-points) and 2.5 min (bands at 484 k-points) on 16 vCPUs (AMD EPYC).", "r²SCAN single point with density of states (24 atoms, 100 k-points, 800-point k-mesh for the density of states, spin-polarised): 39 s on 16 vCPUs (AMD EPYC).", "r²SCAN+SOC single point with density of states (24 atoms, 100 k-points, 800-point k-mesh for the density of states): 5.0 min on 16 vCPUs (AMD EPYC).", "r²SCAN+SOC single point with band energies (24 atoms, 100 k-points, bands at 13 k-points): 68 s on 16 vCPUs (AMD EPYC).", "Together these used 8.6 vCPU-hours."]}}